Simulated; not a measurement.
{"material": "amorphous SiO₂/largely crystalline HfO₂ with an oxide layer of 75% Nb and 25% Dy", "family": "dipole layers between amorphous silica and largely crystalline hafnia", "design": {"dopant": "Dy", "codopant": "Nb", "share": 75}, "added_cations_1e14_per_cm2": {"Dy": 1.81, "Nb": 5.44}, "method": "Learned potentials made this structure. NEP89 quenched the two films, and PET-MAD relaxed them, and then, with every mass set to 25 u, melted the middle of the stack at 5000 K, held it at 3200 K for 4.5 ps, cooled it to 1400 K in 9 ps and then to 100 K, and relaxed it. r²SCAN in our DFT code at 500 eV (PAW, Γ point, dipole correction) then relaxed it for up to 12 steps, towards 0.12 eV/Å. Atoms tagged 0 stayed where the potentials put them, and those tagged 2 moved as one body. The undoped stacks' and crystalline oxides' values were calculated beforehand in our DFT code, with the same PAW files. A threshold shift is the vacuum step of a blank, which is the same stack with a layer of HfO₂, less this stack's. The learned potential is poor for open 4f shells, so it melted Y in place of Dy, and only the DFT relaxation tells the two apart. There Dy is trivalent, with its 4f electrons held in the core, so their levels are left out of the gap.", "check_against_measurements": "This method missed its check: for six elements, differences between mean shifts were 0.32 V off, where 0.25 was allowed and predicting no change gives 0.44. That supports a large change's direction, and not its size. The other quantities are unchecked. Measured with Dy alone, in other stacks: about −0.25 V from a 1 nm cap, of which an unknown share reached the interface (Van Elshocht et al., Journal of Vacuum Science and Technology B 27, 209, 2009). No measured shift was compared for Nb.", "limits": "There is no silicon channel, gate metal or fixed charge, and the layer was put at the interface by hand. The potentials have no explicit long-range electrostatics. PET-MAD's energies favour large dipoles more than r²SCAN's do, so it probably exaggerates differences between layers. The slab's free faces can set its gap. The melt's height is fixed by an assumed volume for each oxide, which the added thickness mostly repeats.", "note": "This is one small glass. Its step scatters from glass to glass by 0.6 to 1.2 V, depending on the layer, so only the mean of many is a prediction. A state's shares are as our DFT code divides it among the atoms, and another division would give other shares.", "caution": "Some of these results are doubtful; see the notes after them.", "zero_of_the_shifts": "The blank only adds HfO₂ to HfO₂, which should shift nothing, yet its vacuum step lies 0.26 ± 0.05 V from that of the stack with no layer, for an unknown cause. So the zero of these shifts is unsure by about that much, and those from the blank were mostly more negative than the measured ones. This layer's mean shift is negative from the blank and positive from the stack with no layer, so the calculation doesn't show which way it moves a threshold.", "threshold_shift_of_all_cells_V": {"mean": -0.151, "standard_error": 0.07, "cells": 128, "mean_from_the_stack_with_no_layer": 0.113}, "r2SCAN": {"vacuum_step_hafnia_less_silica_eV": -1.798, "slab_gap_eV": 3.621, "highest_filled_state_shares": {"O": 0.95, "Si": 0.03, "Hf": 0.0, "Dy": 0.01, "Nb": 0.0}, "lowest_empty_state_shares": {"O": 0.33, "Si": 0.0, "Hf": 0.08, "Dy": 0.0, "Nb": 0.59}, "threshold_shift_V": 0.914, "largest_force_left_eV_per_angstrom": 0.174, "dopants": {"Dy": {"effective_coordination_number": 4.44, "oxygen_bond_angstrom": 2.194, "share_of_its_oxygens_on_Si": 0.22, "share_of_its_oxygens_on_Hf": 0.22}, "Nb": {"effective_coordination_number": 4.69, "oxygen_bond_angstrom": 1.905, "share_of_its_oxygens_on_Si": 0.08, "share_of_its_oxygens_on_Hf": 0.56}}, "Si_O_Si_bridges": 46, "oxygens_on_one_Si": 4, "O_O_bonds": 0}, "structure_from_the_learned_potentials": {"cell_angstrom": [10.5, 10.5, 30.0], "elements": "O Si O O O O Si O O O Si O O Si O O Si Si Si O O Si O O O Si Si O Si O O O Si O O Si Si O O Si O Si O Si O O O O Si Si O O Si O O Si O O Si O O O O O O O Si O O O Si O O O Hf O O O O O Hf O O Hf O O Hf O O O Hf O O O Hf O O O Hf O Hf O O O O O O O O O O O Hf O O Hf Hf Hf O O Hf O O Hf Hf Hf Hf Hf Hf Hf O O O Hf Hf Hf O O O O O O Hf O Dy O O Nb Nb O O Nb O O O Nb O Nb O O Dy O Nb O O O O O O O", "tags": "01001000101100110111010010110011010010011000100000010010000101110110111111221222111211221221211221211122211212222211212222212122211111112111121211111111111111111111111111", "positions_angstrom": [[7.891, 5.193, 6.533], [9.346, 1.744, 10.603], [6.822, 0.282, 8.263], [1.609, 0.13, 8.214], [1.857, 1.611, 10.5], [0.536, 1.276, 6.092], [8.693, 3.921, 7.197], [8.406, 7.182, 8.234], [3.244, 9.004, 12.012], [0.491, 7.145, 8.127], [8.862, 4.644, 10.326], [7.814, 1.717, 10.08], [2.058, 3.404, 5.583], [9.74, 7.282, 9.173], [9.688, 6.07, 10.303], [6.99, 8.943, 10.216], [4.563, 2.6, 8.472], [2.098, 8.118, 12.773], [3.096, 5.36, 11.549], [7.368, 4.903, 10.918], [5.439, 8.671, 7.966], [9.877, 9.282, 11.471], [3.94, 5.146, 5.445], [1.858, 6.798, 5.854], [2.539, 5.78, 10.09], [4.308, 0.776, 6.143], [6.267, 5.532, 11.947], [0.691, 8.645, 12.188], [6.03, 9.64, 9.117], [7.02, 7.79, 6.06], [6.208, 9.688, 12.666], [3.908, 1.693, 12.279], [7.302, 1.797, 8.529], [9.874, 8.703, 9.943], [4.41, 7.724, 5.699], [0.564, 7.515, 6.53], [7.037, 8.626, 11.842], [9.622, 7.086, 5.903], [4.414, 2.258, 5.394], [3.073, 2.468, 11.207], [4.836, 9.111, 18.939], [1.221, 1.483, 9.016], [6.127, 2.892, 8.57], [3.434, 6.524, 6.18], [4.71, 5.251, 11.574], [3.928, 3.719, 7.517], [5.436, 10.142, 5.786], [4.317, 1.161, 7.735], [8.194, 6.815, 6.654], [3.628, 3.622, 5.928], [8.135, 2.38, 7.245], [2.522, 6.478, 12.646], [0.884, 2.815, 6.512], [3.536, 6.479, 7.79], [10.131, 1.486, 9.218], [1.424, 10.497, 6.592], [8.848, 4.271, 8.758], [2.868, 0.084, 5.855], [5.616, 8.594, 6.35], [9.54, 3.323, 11.093], [0.703, 9.109, 6.273], [6.56, 7.097, 12.14], [2.51, 3.883, 11.883], [4.708, 10.13, 9.996], [10.112, 3.799, 6.424], [3.975, 2.838, 9.923], [3.236, 6.978, 9.262], [1.507, 2.741, 8.029], [4.522, 7.482, 10.187], [4.89, 3.952, 19.026], [3.75, 8.924, 10.485], [2.513, 8.452, 9.482], [1.337, 0.956, 19.007], [8.573, 6.055, 19.153], [10.11, 0.607, 23.076], [8.362, 9.99, 22.789], [8.38, 0.784, 19.11], [6.61, 9.668, 24.601], [8.361, 7.267, 22.597], [8.358, 2.017, 22.59], [8.413, 2.256, 20.476], [6.464, 0.89, 20.865], [6.924, 10.203, 16.998], [4.859, 8.521, 24.178], [8.62, 3.623, 18.886], [9.999, 8.661, 20.625], [1.359, 8.523, 24.182], [1.359, 4.744, 22.792], [4.839, 1.306, 18.696], [4.859, 9.991, 22.786], [8.359, 3.268, 24.176], [3.104, 8.671, 20.731], [8.36, 4.742, 22.79], [4.911, 5.488, 15.484], [8.294, 7.49, 20.51], [3.111, 1.976, 24.545], [3.114, 7.227, 24.554], [10.166, 6.106, 20.987], [6.61, 5.856, 23.08], [3.177, 0.908, 20.871], [10.218, 10.196, 19.228], [10.189, 5.216, 17.344], [4.857, 4.743, 22.79], [6.606, 7.228, 24.549], [6.609, 1.976, 24.543], [7.159, 2.215, 14.22], [0.521, 5.642, 14.733], [4.856, 7.268, 22.594], [3.117, 4.134, 17.146], [4.857, 2.017, 22.59], [10.106, 1.974, 24.548], [1.359, 9.992, 22.789], [3.109, 0.607, 23.074], [1.356, 7.27, 22.599], [2.892, 10.085, 17.144], [6.551, 10.201, 19.174], [8.361, 8.52, 24.18], [4.892, 2.396, 20.513], [3.108, 9.669, 24.602], [1.356, 2.019, 22.592], [4.858, 3.268, 24.175], [10.111, 9.667, 24.605], [10.107, 7.225, 24.558], [1.349, 7.567, 20.507], [10.109, 5.858, 23.083], [1.374, 2.286, 20.508], [1.358, 3.27, 24.178], [6.611, 0.605, 23.074], [3.108, 5.858, 23.082], [6.917, 4.766, 18.948], [1.282, 6.156, 19.084], [10.113, 3.463, 20.826], [6.642, 8.7, 20.615], [4.645, 2.822, 17.225], [4.819, 7.554, 20.427], [2.966, 4.905, 19.211], [6.609, 4.416, 24.603], [6.509, 6.131, 20.734], [8.754, 7.616, 15.737], [10.161, 0.905, 20.946], [8.612, 8.687, 12.265], [10.109, 4.415, 24.606], [3.016, 10.109, 19.21], [3.107, 4.416, 24.605], [2.617, 5.378, 15.321], [4.294, 6.497, 18.716], [6.716, 3.391, 20.578], [8.393, 9.122, 16.864], [5.002, 6.77, 16.824], [8.259, 8.71, 18.691], [2.124, 8.359, 14.36], [10.184, 4.865, 19.399], [3.097, 3.434, 20.671], [9.746, 0.443, 11.526], [6.452, 3.624, 17.049], [9.548, 5.83, 15.778], [3.021, 7.083, 16.473], [3.363, 9.107, 15.688], [8.274, 4.607, 15.296], [1.233, 3.704, 19.006], [5.392, 0.935, 13.512], [6.635, 6.315, 17.584], [6.55, 3.723, 14.935], [3.133, 6.133, 20.944], [6.406, 4.726, 13.346], [1.348, 8.937, 18.988], [3.913, 10.456, 14.666], [5.184, 8.415, 15.954], [4.83, 2.702, 15.24], [9.906, 10.072, 17.087]]}, "structure_after_r2SCAN": {"cell_angstrom": [10.5, 10.5, 30.0], "elements": "O Si O O O O Si O O O Si O O Si O O Si Si Si O O Si O O O Si Si O Si O O O Si O O Si Si O O Si O Si O Si O O O O Si Si O O Si O O Si O O Si O O O O O O O Si O O O Si O O O Hf O O O O O Hf O O Hf O O Hf O O O Hf O O O Hf O O O Hf O Hf O O O O O O O O O O O Hf O O Hf Hf Hf O O Hf O O Hf Hf Hf Hf Hf Hf Hf O O O Hf Hf Hf O O O O O O Hf O Dy O O Nb Nb O O Nb O O O Nb O Nb O O Dy O Nb O O O O O O O", "tags": "01001000101100110111010010110011010010011000100000010010000101110110111111221222111211221221211221211122211212222211212222212122211111112111121211111111111111111111111111", "positions_angstrom": [[7.891, 5.193, 6.533], [9.344, 1.754, 10.598], [6.822, 0.282, 8.263], [1.609, 0.13, 8.214], [1.835, 1.638, 10.502], [0.536, 1.276, 6.092], [8.693, 3.921, 7.197], [8.406, 7.182, 8.234], [3.246, 9.059, 12.01], [0.491, 7.145, 8.127], [8.864, 4.645, 10.318], [7.813, 1.728, 10.078], [2.058, 3.404, 5.583], [9.74, 7.282, 9.173], [9.688, 6.073, 10.305], [6.99, 8.904, 10.193], [4.563, 2.6, 8.472], [2.103, 8.147, 12.754], [3.117, 5.373, 11.551], [7.355, 4.883, 10.875], [5.439, 8.671, 7.966], [9.873, 9.298, 11.468], [3.94, 5.146, 5.445], [1.858, 6.798, 5.854], [2.637, 5.687, 10.041], [4.308, 0.776, 6.143], [6.323, 5.474, 11.99], [0.682, 8.699, 12.222], [6.03, 9.64, 9.117], [7.02, 7.79, 6.06], [6.14, 9.603, 12.605], [3.765, 1.668, 12.372], [7.302, 1.797, 8.529], [9.88, 8.703, 9.947], [4.41, 7.724, 5.699], [0.564, 7.515, 6.53], [7.036, 8.575, 11.813], [9.622, 7.086, 5.903], [4.414, 2.258, 5.394], [3.051, 2.467, 11.225], [5.033, 8.537, 18.994], [1.221, 1.483, 9.016], [6.127, 2.892, 8.57], [3.434, 6.524, 6.18], [4.728, 5.239, 11.735], [3.928, 3.719, 7.517], [5.436, 10.142, 5.786], [4.317, 1.161, 7.735], [8.194, 6.815, 6.654], [3.628, 3.622, 5.928], [8.135, 2.38, 7.245], [2.48, 6.549, 12.508], [0.884, 2.815, 6.512], [3.536, 6.479, 7.79], [10.128, 1.487, 9.214], [1.424, 10.497, 6.592], [8.848, 4.271, 8.758], [2.868, 0.084, 5.855], [5.616, 8.594, 6.35], [9.543, 3.33, 11.092], [0.703, 9.109, 6.273], [6.626, 7.037, 12.167], [2.535, 3.897, 11.909], [4.708, 10.119, 9.992], [10.112, 3.799, 6.424], [4.004, 2.786, 9.957], [3.266, 6.953, 9.27], [1.507, 2.741, 8.029], [4.54, 7.464, 10.215], [5.11, 3.389, 19.053], [3.761, 8.908, 10.492], [2.52, 8.412, 9.509], [1.545, 0.341, 19.084], [8.79, 5.458, 19.204], [10.316, 0.02, 23.131], [8.568, 9.403, 22.844], [8.59, 0.186, 19.206], [6.816, 9.081, 24.656], [8.567, 6.68, 22.652], [8.564, 1.43, 22.645], [8.608, 1.669, 20.54], [6.664, 0.304, 20.915], [7.229, 9.575, 17.089], [5.065, 7.934, 24.233], [8.814, 3.014, 18.953], [10.213, 8.063, 20.76], [1.565, 7.936, 24.237], [1.565, 4.157, 22.847], [5.138, 0.754, 18.694], [5.065, 9.404, 22.842], [8.565, 2.681, 24.231], [3.312, 8.073, 20.807], [8.566, 4.155, 22.844], [5.344, 5.058, 15.573], [8.517, 6.904, 20.555], [3.317, 1.389, 24.6], [3.32, 6.64, 24.609], [10.373, 5.496, 21.044], [6.816, 5.269, 23.136], [3.404, 0.317, 20.914], [10.41, 9.582, 19.329], [10.369, 4.519, 17.406], [5.063, 4.156, 22.845], [6.812, 6.641, 24.604], [6.815, 1.389, 24.598], [7.085, 1.978, 14.141], [1.019, 4.889, 14.858], [5.062, 6.681, 22.649], [3.373, 3.62, 17.234], [5.063, 1.43, 22.644], [10.312, 1.388, 24.603], [1.565, 9.405, 22.844], [3.315, 0.02, 23.13], [1.562, 6.683, 22.654], [3.004, 9.399, 17.232], [6.761, 9.635, 19.178], [8.567, 7.933, 24.235], [5.117, 1.809, 20.55], [3.314, 9.082, 24.657], [1.562, 1.432, 22.647], [5.064, 2.681, 24.23], [10.317, 9.08, 24.66], [10.313, 6.638, 24.613], [1.55, 6.949, 20.574], [10.315, 5.271, 23.138], [1.599, 1.683, 20.561], [1.564, 2.683, 24.233], [6.817, 0.018, 23.129], [3.314, 5.271, 23.137], [7.131, 4.203, 19.0], [1.46, 5.547, 19.136], [10.324, 2.868, 20.89], [6.877, 8.113, 20.597], [4.933, 2.314, 17.233], [5.024, 6.975, 20.466], [3.155, 4.317, 19.268], [6.815, 3.829, 24.658], [6.7, 5.552, 20.782], [9.277, 6.994, 15.879], [10.371, 0.321, 21.013], [8.603, 8.696, 12.248], [10.315, 3.828, 24.66], [3.195, 9.483, 19.286], [3.313, 3.829, 24.66], [3.16, 4.475, 15.264], [4.321, 6.012, 18.736], [6.919, 2.822, 20.64], [8.74, 8.533, 16.925], [5.151, 6.352, 16.922], [8.642, 8.107, 18.746], [2.2, 8.376, 14.341], [10.383, 4.244, 19.46], [3.325, 2.836, 20.717], [9.735, 0.454, 11.524], [6.7, 3.144, 17.036], [9.994, 5.199, 15.794], [3.279, 6.496, 16.17], [3.555, 8.657, 15.696], [8.565, 4.16, 15.216], [1.452, 3.09, 19.064], [5.282, 0.79, 13.517], [6.729, 5.844, 17.791], [6.76, 3.549, 14.914], [3.338, 5.536, 21.001], [6.591, 4.605, 13.34], [1.531, 8.32, 19.086], [4.272, 10.159, 15.0], [5.385, 7.98, 16.083], [4.806, 2.58, 15.222], [10.175, 9.571, 17.18]]}, "notes_on_the_results": {"known_limit": "Where our DFT code holds a lanthanide's 4f shell in the core, it uses pslibrary's PAW files with an added f projector. That projector was set by agreement with VASP, so a repeat in VASP isn't wholly independent. "}, "run_times": ["melt and quench of 2 cells with the learned potential PET-MAD, 64 runs (170 atoms): 2,602 to 6,623 s each on 4 vCPUs (AMD EPYC, Intel Xeon).", "r²SCAN relaxation in our DFT code, 128 runs (170 atoms): 112 to 731 s each on 16 vCPUs (AMD EPYC, Intel Xeon).", "HSE06 single point in our DFT code, 4 runs (170 atoms): 587 to 910 s each on 16 vCPUs (AMD EPYC, Intel Xeon)."]}